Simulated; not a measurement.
{"formula": "Ca3TeO6", "space_group": "P2_1/c", "property": "point defect", "of": {"defect": "interstitial H"}, "method": {"name": "HSE06 supercell at one k-point, with the atoms held where r²SCAN left them after a search in PBEsol, and corrected for its size", "program": "VASP 6.6.1, with our DFT code for the band gap and the permittivities, and pydefect 0.10.1 for the correction", "known_error": "This sort of defect wasn't checked systematically, but donors' levels deeper than 0.1 eV were 0.3 eV from measured ones on average, and anion vacancies' 0.5 eV."}, "notes": ["Charges from +1 to −1 were calculated, in a supercell of 80 atoms whose images lie 11.1 Å apart. There, at one mean-value k-point, away from Γ, VASP relaxed eleven defect structures with PBEsol, and then, with r²SCAN, the best at each charge that the defect held. A relaxation stops, often at its first step in the second functional, once it is predicted to gain under 4 meV more in the first or 8 meV in the second, and that gain is counted. One that runs out of steps may have up to 50 meV left. The size correction (after Kumagai and Oba) uses a static permittivity of 11.5 to 17.8 by axis.", "VASP then ran HSE06 on four of the defect's structures and on the perfect cell, with the atoms held. Those are the states that were stable in r²SCAN or might become so, and the hybrid hasn't tested any other charge. The valence-band top is the perfect cell's highest level, moved by r²SCAN's step from its k-point to the true top, and the gap of 5.5 eV is HSE06's by our DFT code. These values leave out spin–orbit coupling, which hardly changes the ground state's gap.", "Only its likeliest places were calculated, so a lower one may have been missed. Only the nearest neighbours are listed, so longer bonds may be left out.", "The remaining notes are on the crystal's structure and ground state.", "The gap in r²SCAN is typically 20 to 30% too narrow, by our tests."], "caution": "Some of these results are doubtful; see the notes after them.", "structure": {"cell": {"a": 5.566, "b": 5.812, "c": 9.742, "beta": 124.55}, "sites": [["Ca", "2a", 0, 0, 0], ["Ca", "4e", 0.2288, 0.0549, 0.745], ["Te", "2d", 0.5, 0, 0.5], ["O", "4e", 0.1689, 0.1784, 0.4505], ["O", "4e", 0.26, 0.7258, 0.43], ["O", "4e", 0.3885, 0.0542, 0.2752]], "relaxed_in": "r²SCAN", "starting_structure": "a calculated one from the Materials Project"}, "values": {"host_band_gap_eV": 5.45, "stable_charges": [1, -1], "transition_levels": [{"charges": "+1/-1", "above_valence_band_eV": 3.98, "below_conduction_band_eV": 1.48}]}, "ground_state": {"method": "r²SCAN", "program": "our DFT code", "energy_above_hull_meV_per_atom": 0, "magnetic_order": "none"}, "notes_on_the_results": {"notes": ["As the Fermi level rises through the gap, the defect's charge goes from +1 to −1. (+1/−1) lies 3.98 eV above the valence-band top and 1.48 eV below the conduction-band bottom. It takes more than one electron at once (negative U), and there the charge 0 lies 0.25 eV higher.", "Counting from the valence-band top, the study from r²SCAN's energies, in the same gap, has (+1/−1) at 4.01 eV.", "At a charge of +1, it has 1 O at 1.02 Å. At a charge of −1, it has 1 O at 0.97 Å.", "In r²SCAN the lowest state at a charge of −1 came from the proton's own structure, and lies 0.86 eV below the best from the other starting structures. From +1 to that state the H stays bonded to O, and one Te–O bond lengthens from 2.08 to 2.67 Å.", "HSE06 often makes so wide a gap too narrow, by a few tenths of an eV or, in the widest, by over 2 eV, so levels may lie further from one edge or both than is given, and one just inside the true gap may be missed.", "Another form of this crystal is 2 meV per atom lower, so this one may be unstable to a distortion that this supercell can't hold."]}, "run_times": {"this_property": ["Our DFT code, r²SCAN single point (20 atoms, 36 k-points): 16 s on 4 vCPUs (AMD EPYC).", "Our DFT code, HSE06 single point with band energies (20 atoms, 24 k-points, bands at 5 k-points): 96 s on 16 vCPUs (AMD EPYC).", "Our DFT code, r²SCAN single point with band energies (20 atoms, 72 k-points, bands at 4 k-points): 18 s on 4 vCPUs (AMD EPYC).", "Our DFT code, r²SCAN DFPT Γ-point phonons, permittivity and Born charges with their ground state (20 atoms, 36 k-points, further k-points of its own for the field's response): 42 s on 16 vCPUs (AMD EPYC).", "pydefect, finite-size charge corrections, 15 runs: 2 to 3 s each on 4 vCPUs, summing to 39 s.", "Its runs, timed or not, include those on the perfect crystal, and the semilocal search for the defect's structures."]}}